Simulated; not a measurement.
{"what": "Modifying a surface, as before an etch: added O, on bare Pd(100)", "coverage": "32 O atoms in the cell, which is 26.4 per nm², or 2 for each (1×1) cell of the unreconstructed face", "series": "The coverage changes, through 1, 4, 8, 12, 16, 24 and 32 in the cell.", "method": "Plane-wave PAW DFT in our DFT code, with a smooth cutoff centred on 570 eV, a Γ-centred 3×3 mesh, a dipole correction, and Gaussian smearing of 0.2 eV, extrapolated to zero. Slabs and gases were relaxed in r²SCAN+rVV10. RPBE and rev-vdW-DF2 are single points on the r²SCAN+rVV10 structures and lattice, and of those only rev-vdW-DF2 has dispersion. The cell keeps the untreated lattice, so a modified layer can be strained. Energies have no zero-point, thermal or spin–orbit terms, and none is a barrier. Each slab's energy had a search for lower electronic states, spin-polarised ones included. Each gas is the lowest of a few shapes, in each functional's own lowest spin, which needn't be the measured ground state.", "starting_surface": "Pd₈₀, over 121.1 Å². The slab was cut from the bulk crystal, with 5 atomic layers. The lowest 2 are held at the bulk's places.", "search": "Basin hopping with short anneals, on the learned potentials PET-MAD-XS and PET-MAD-S (1.6), which have no spin, tried 28,335 structures, with the added atoms on the surface, in its bonds and beneath it. From the lowest, 200 more were tried on another learned potential. The lowest structures at a lower coverage (repeated at other sites) were also tried here, first on a learned potential. The surface's own atoms could move, but none was added or lost. A structure didn't count if a molecule had come off, if two like added atoms had bonded, if one lay among the held atoms, or if it stood over 6 Å above the starting top. DFT calculated 20 of them and relaxed 1, with PET-MAD-S choosing the optimiser's steps. The lowest in this cell needn't be the real surface's form, nor one that it can reach.", "known_errors": "This kind's check against measurements passed for structures, and missed for energies and levels. In r²SCAN+rVV10, 25 bond lengths of adatoms on metals, Si and Ge were off by a mean 1.3% (0.03 Å), and the commonest site was right in all 30 layers, though for I on Ni(100) the lowest structure was a rebuilt one, and not the measured overlayer. It overbound H, O, Cl and I on metals by a mean 12% of the bond to the free atom (0.41 eV in 14 cases, against a mark of 8%), and by 28% in the four with a halogen. On those 14, rev-vdW-DF2 erred by 12% and RPBE by 5%. They take the lowest calculated coverage, which can be below the measured one. In r²SCAN+rVV10, eight changes of a work function, ionisation energy or electron affinity were off by a mean 38% (0.51 eV, against a mark of 25%), and 11 of 12 measured signs were right. The largest error was 87% (2.6 eV), for O on diamond, where the search found a rebuilt layer that the real surface needn't have. Against nine measured enthalpies of reactions among main-group gases, the bare electronic energies were off by a mean 2% (0.16 eV) in r²SCAN+rVV10, 8% in RPBE, 5% in rev-vdW-DF2 and 2% in HSE06. Against four of tungsten's fluorides, which also lack spin–orbit coupling, r²SCAN+rVV10 overbound by a mean 7% (0.9 eV). Removal energies haven't been checked against measurements, and aren't etch rates. They can jump by several eV between coverages, with how well the hole heals. Of about 1,600 whose remaining atoms another calculation also reached, a fifth were over 10% lower with the rest in its lowest known form. RPBE's removal energies can be far below the others'. In one test each on Si, TiN and HfO₂, relaxing the slabs in RPBE at its own volume raised them by 1, 5 and 19% (up to 0.65 eV), which closed under a fifth of that difference. A second search, twice as hard and from another seed, ended over 0.05 eV a cell above or below the first in 3 of 78 plain overlayers, and in 33 of 76 rebuilt layers. Those 33 differed by a median 3% of the mean reaction energy (0.04 eV), and four by over 10%. On the same structures and one k-point, VASP differed from our DFT code by a mean 0.7% in both 173 reaction energies (0.01 eV) and 100 removal energies (0.03 eV). Lower structures can still have been missed. A rebuilt layer's shift of levels depends on the structure that its search ended in, which all the methods share. In 76 such layers a second search moved it by a mean 22% (0.24 eV) in r²SCAN+rVV10, and by up to 2 eV, with a change of sign. It moved 78 plain overlayers' shifts by a mean 4%, and seven of those by 0.05 to 0.5 eV.", "doubts": ["Some of these results are doubtful; see the notes after them."], "lowest_structure_in_r²SCAN+rVV10": "Back bonds broken in the cell: 128. Added atoms that lie beneath a neighbour: 16. Atoms other than H, N, O, S and halogens that lie over 1.2 Å from the starting places that they best match: 24 Pd (up to 2.7 Å; 8 lifted by over 1.5 Å, and at most 2.4). With so many moved, another matching of the atoms could give far fewer broken and new bonds. New bonds among the surface's own atoms: 16 Pd–Pd. The added atoms have parted a group of 8 of its own atoms from the rest, so which atom came from where is unsure.", "reaction_energies_eV (negative is downhill)": [{"reaction": "1/2 O₂(g) → O(surface)", "mean_from_the_starting_surface": {"r²SCAN+rVV10": -1.06, "RPBE": -0.45, "rev-vdW-DF2": -0.96}, "methods_on_its_sign": "they agree", "mean_from_24_to_32_in_the_cell": {"r²SCAN+rVV10": -0.96, "RPBE": -0.41, "rev-vdW-DF2": -0.91}}, {"reaction": "O(g) → O(surface)", "mean_from_the_starting_surface": {"r²SCAN+rVV10": -3.89, "RPBE": -3.35, "rev-vdW-DF2": -4.05}, "methods_on_its_sign": "they agree"}, {"reaction": "H₂O(g) → O(surface) + H₂(g)", "mean_from_the_starting_surface": {"r²SCAN+rVV10": 1.42, "RPBE": 1.91, "rev-vdW-DF2": 1.46}, "methods_on_its_sign": "they agree"}], "taking_off_an_atom": {"about": "The energy to take one atom of the surface into the gas, alone or with ligands from within 5 Å. PET-MAD-S ranked up to 12 unlike atoms that have enough within that reach, mostly with only their own and the nearest others, and DFT relaxed what the easiest of those left behind. That had no further search, so each value is an upper bound on its reaction's energy in this cell. A lone atom was taken from a modified site. Bonds and moves are net changes, since a like atom can drop into the hole. Only these products were tried.", "from_this_surface": [{"leaves_as": "Pd(g)", "its_unpaired_electrons_in_r²SCAN+rVV10": 0, "energy_eV": {"r²SCAN+rVV10": 5.47, "RPBE": 3.2, "rev-vdW-DF2": 4.6}, "methods_on_the_sign": "they agree", "bonds_cut": {"Pd–Pd": 3, "Pd–O": 4}, "atoms_tried": 3, "largest_move_of_the_rest_Å": 0.18, "doubts": ["Some of these results are doubtful; see the notes after them."], "notes_on_the_results": {"doubts": ["It's magnetic in r²SCAN+rVV10 (13.3 μB over all atoms) but hardly or not at all in RPBE, so that may be r²SCAN's known excess of magnetism.", "In r²SCAN+rVV10 the program warned of: unconfirmed state.", "In RPBE the program warned of: unconfirmed state.", "In rev-vdW-DF2 the program warned of: unconfirmed state."]}}, {"leaves_as": "PdO(g)", "its_unpaired_electrons_in_r²SCAN+rVV10": 2, "energy_eV": {"r²SCAN+rVV10": 6.71, "RPBE": 3.93, "rev-vdW-DF2": 5.8}, "methods_on_the_sign": "they agree", "bonds_cut": {"Pd–O": 6, "Pd–Pd": 3}, "net_bonds_gained_by_the_rest": {"Pd–Pd": 1}, "its_ligands": "It had 1 of its 1 ligand already.", "atoms_tried": 3, "largest_move_of_the_rest_Å": 0.37, "doubts": ["Some of these results are doubtful; see the notes after them."], "notes_on_the_results": {"doubts": ["It's magnetic in r²SCAN+rVV10 (13.5 μB over all atoms) but hardly or not at all in RPBE, so that may be r²SCAN's known excess of magnetism.", "In r²SCAN+rVV10 the program warned of: unconfirmed state.", "In RPBE the program warned of: unconfirmed state.", "In rev-vdW-DF2 the program warned of: unconfirmed state."]}}], "from_the_starting_surface": [{"leaves_as": "Pd(g)", "its_unpaired_electrons_in_r²SCAN+rVV10": 0, "energy_eV": {"r²SCAN+rVV10": 5.07, "RPBE": 3.61, "rev-vdW-DF2": 4.66}, "methods_on_the_sign": "they agree", "bonds_cut": {"Pd–Pd": 8}, "atoms_tried": 1, "largest_move_of_the_rest_Å": 0.07, "doubts": ["Some of these results are doubtful; see the notes after them."], "notes_on_the_results": {"doubts": ["It's magnetic in r²SCAN+rVV10 (28.3 μB over all atoms) but hardly or not at all in RPBE, so that may be r²SCAN's known excess of magnetism.", "In r²SCAN+rVV10 the program warned of: unconfirmed state.", "In RPBE the program warned of: unconfirmed state.", "In rev-vdW-DF2 the program warned of: unconfirmed state."]}}]}, "the_modified_layer": {"about": "All in r²SCAN+rVV10, as means over each group. For the surface's own atoms, two numbers are the values before and after the modification. Bonds are judged by distance. A back bond joins two of the starting surface's atoms, other than H and terminal groups, and counts as broken once it's 25% longer or another atom has gone into it. ICOHP (more negative for a stronger covalent bond, and not a bond energy) and the bond order ICOBI come from our DFT code's own, still provisional projection, and compare only between bonds of the same elements. Bader's charges are left out where their basins are in doubt. Löwdin's depend on the projection, and show only trends.", "added_atoms": [{"atoms": "16 O, bonded to 3 Pd", "height_over_those_Å": 0.56, "Bader_charge_e": -0.81, "Löwdin_charge_e": -0.69, "O–Pd": {"length_Å": 1.964, "ICOHP_eV": -3.29, "ICOBI": 0.45}}, {"atoms": "16 O, bonded to 4 Pd, with at least one of those over 0.6 Å above it", "height_over_those_Å": 0.03, "Bader_charge_e": -0.89, "Löwdin_charge_e": -0.75, "O–Pd": {"length_Å": 2.026, "range_Å": [1.98, 2.08], "ICOHP_eV": -2.66, "ICOBI": 0.34}}], "lowest_and_highest_added_atom_over_the_starting_top_Å": [-0.5, 2.49], "mean_distance_to_the_nearest_like_added_atom_Å": {"O": 2.67}, "the_surface's_atoms": [{"atoms": "8 Pd, bonded to 2 O of the added atoms", "rise_Å": -0.18, "Bader_charge_e": [0.03, 0.42], "change_of_Löwdin_charge_e": 0.35, "size_of_the_Hirshfeld_moment_μB": [0.39, 0.14], "back_bonds_an_atom": {"before": 12.0, "kept": 7.0, "broken": 5.0}, "kept_back_bonds": {"to": "Pd", "length_Å": [2.748, 2.759], "ICOHP_eV": [-0.86, -0.93], "ICOBI": [0.143, 0.161]}}, {"atoms": "16 Pd, bonded to 4 O of the added atoms", "rise_Å": 1.23, "Bader_charge_e": [0.0, 0.98], "change_of_Löwdin_charge_e": 0.78, "size_of_the_Hirshfeld_moment_μB": [0.34, 0.01], "back_bonds_an_atom": {"before": 10.0, "kept": 2.0, "broken": 8.0, "new": {"Pd": 1.0}}, "kept_back_bonds": {"to": "Pd", "length_Å": [2.745, 2.895], "ICOHP_eV": [-0.85, -0.27], "ICOBI": [0.148, 0.033]}}, {"atoms": "8 lifted Pd, bonded to 4 O of the added atoms", "rise_Å": 2.36, "Bader_charge_e": [-0.03, 1.05], "change_of_Löwdin_charge_e": 0.89, "size_of_the_Hirshfeld_moment_μB": [0.28, 0.03], "back_bonds_an_atom": {"before": 8.0, "kept": 1.0, "broken": 7.0, "new": {"Pd": 2.0}}, "kept_back_bonds": {"to": "Pd", "length_Å": [2.738, 2.9], "ICOHP_eV": [-0.82, -0.67], "ICOBI": [0.158, 0.088]}}], "broken_back_bonds_in_the_cell": 128, "the_cell's_net_and_summed_absolute_moments_μB": {"before": [28.15, 28.3], "after": [13.81, 13.8], "note": "8.3 of that last sum lies on the held atoms at the slab's back, and not in the modified layer."}}, "levels_eV": {"work_function_before_and_after": {"r²SCAN+rVV10": [5.14, 6.65], "RPBE": [4.9, 6.19], "rev-vdW-DF2": [5.39, 6.63]}, "its_change": {"r²SCAN+rVV10": 1.51, "RPBE": 1.29, "rev-vdW-DF2": 1.25}}, "other_structures": {"others_that_r²SCAN+rVV10_relaxed_to_within_0.01_to_0.2_eV_a_cell": 0}, "structure": {"about": "Relaxed in r²SCAN+rVV10, in Cartesian Å, and without its 32 deepest atoms.", "cell": [[11.004, 0.0, 0.0], [0.0, 11.004, 0.0], [0.0, 0.0, 27.0]], "added": ["O 4.10 11.00 12.25", "O 9.60 8.25 12.25", "O 6.91 11.00 12.25", "O 4.10 5.50 12.25", "O 6.91 5.50 12.25", "O 1.41 8.25 12.25", "O 9.60 2.75 12.25", "O 1.41 2.75 12.25", "O 1.40 0.00 12.25", "O 1.40 5.50 12.25", "O 6.90 8.25 12.25", "O 6.90 2.75 12.25", "O 9.60 11.00 12.25", "O 9.60 5.50 12.25", "O 4.10 2.75 12.25", "O 4.10 8.25 12.25", "O 6.93 11.00 9.26", "O 6.93 5.50 9.26", "O 4.07 11.00 9.26", "O 4.07 5.50 9.26", "O 1.43 8.25 9.26", "O 9.57 2.75 9.26", "O 1.43 2.75 9.26", "O 9.57 8.25 9.26", "O 6.93 8.25 9.26", "O 6.93 2.75 9.26", "O 1.43 11.00 9.26", "O 1.43 5.50 9.26", "O 4.07 8.25 9.26", "O 9.57 11.00 9.26", "O 9.57 5.50 9.26", "O 4.07 2.75 9.26"], "others": ["Pd 0.00 4.12 12.12", "Pd 0.00 9.63 12.12", "Pd 5.50 1.37 12.12", "Pd 5.50 6.88 12.12", "Pd 0.00 1.38 12.12", "Pd 0.00 6.88 12.12", "Pd 5.50 4.13 12.12", "Pd 5.50 9.63 12.12", "Pd 8.25 8.25 10.83", "Pd 2.75 11.00 10.83", "Pd 2.75 2.75 10.83", "Pd 2.75 5.50 10.83", "Pd 2.75 8.25 10.83", "Pd 8.25 11.00 10.83", "Pd 8.25 2.75 10.83", "Pd 8.25 5.50 10.83", "Pd 5.50 1.38 9.22", "Pd 5.50 6.88 9.22", "Pd 0.00 9.63 9.22", "Pd 0.00 4.13 9.22", "Pd 5.50 9.63 9.22", "Pd 5.50 4.13 9.22", "Pd 0.00 1.38 9.22", "Pd 0.00 6.88 9.22", "Pd 8.25 0.00 7.66", "Pd 8.25 2.75 7.66", "Pd 8.25 5.50 7.66", "Pd 8.25 8.25 7.66", "Pd 2.75 0.00 7.66", "Pd 2.75 5.50 7.66", "Pd 2.75 8.25 7.66", "Pd 2.75 2.75 7.66", "Pd 6.83 6.88 5.88", "Pd 6.83 9.63 5.88", "Pd 6.83 1.38 5.88", "Pd 6.83 4.13 5.88", "Pd 9.68 9.63 5.88", "Pd 1.33 6.88 5.88", "Pd 9.68 1.38 5.88", "Pd 1.33 9.63 5.88", "Pd 1.33 1.38 5.88", "Pd 1.33 4.13 5.88", "Pd 4.18 9.63 5.88", "Pd 4.18 1.38 5.88", "Pd 4.18 4.13 5.88", "Pd 4.18 6.88 5.88", "Pd 9.68 4.13 5.88", "Pd 9.68 6.88 5.88"]}, "notes_on_the_results": {"doubts": ["It's magnetic in r²SCAN+rVV10 (13.8 μB over all atoms) but hardly or not at all in RPBE, so that may be r²SCAN's known excess of magnetism.", "In r²SCAN+rVV10 the program warned of: unconfirmed state.", "In RPBE the program warned of: unconfirmed state.", "In rev-vdW-DF2 the program warned of: unconfirmed state.", "Of the starting surface: It's magnetic in r²SCAN+rVV10 (28.3 μB over all atoms) but hardly or not at all in RPBE, so that may be r²SCAN's known excess of magnetism.", "Of the starting surface: In r²SCAN+rVV10 the program warned of: unconfirmed state.", "Of the starting surface: In RPBE the program warned of: unconfirmed state.", "Of the starting surface: In rev-vdW-DF2 the program warned of: unconfirmed state."]}, "run_times": ["r²SCAN+rVV10 relaxation of the starting surface in our DFT code, with other functionals' single points (80 atoms): 10,379 s on 16 vCPUs (Intel Xeon).", "r²SCAN+rVV10 relaxations of a gas in our DFT code, with other functionals' single points, 6 runs (1 to 3 atoms): 29 to 807 s each on 8 vCPUs (AMD EPYC).", "relaxations with the treatment undone, on the learned potential PET-MAD-S (1.6): 25 s on 32 vCPUs (Intel Xeon 6975P-C).", "r²SCAN+rVV10 relaxations of the surfaces that products leave behind, in our DFT code, with other functionals' single points, 2 runs (79 to 111 atoms): 2,116 to 9,689 s each on 32 vCPUs (AMD EPYC, Intel Xeon 6975P-C).", "basin hopping on the learned potentials PET-MAD-XS and PET-MAD-S (1.6), 2 runs (112 atoms): 2,643 to 2,705 s each on 16 vCPUs (AMD EPYC, Intel Xeon).", "random changes to structures, with no calculation: 9 s on 4 vCPUs (AMD EPYC).", "relaxations with a learned potential, and not DFT, 2 runs (112 atoms): 1 to 9 s each on one shared H100.", "r²SCAN+rVV10 relaxations of a coverage's candidates in our DFT code, with other functionals' single points (112 atoms): 11,439 s on 32 vCPUs (Intel Xeon 6975P-C)."]}